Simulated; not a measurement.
{"formula": "Cs8I5Br3", "space_group": "R-3m", "property": "electric field gradients and quadrupole couplings", "method": {"name": "r²SCAN+rVV10", "program": "dft", "known_error": "In our tests on 74 crystals, 83 quadrupole couplings of various elements lay typically 10% from the measured ones, and within 25% four times in five, though small ones can be far off."}, "notes": ["The gradients are for atoms at rest. Vzz is the tensor's principal value of largest size. A coupling is the size of eQVzz/h, for the isotope's tabulated quadrupole moment Q (Stone, IAEA, INDC(NDS)-0833, 2021). A site's number counts its element's sites in the structure's order.", "Spin–orbit coupling is left out, which can move the gradients at and beside I. In our tests it moved some heavy elements' by next to nothing, and Bi's in Bi₂Se₃ by over half.", "The remaining notes are on the crystal's structure and ground state.", "The gap of a halide in r²SCAN+rVV10 is typically 25 to 35% too narrow, by our tests.", "With spin–orbit coupling a gap in r²SCAN+rVV10 is usually too narrow, so it needn't be nearer the real one than the gap without."], "caution": "Some of these results are doubtful; see the notes after them.", "values": {"sites": {"Cs1": {"Vzz_1e21_V_per_m2": 0.26, "asymmetry": 0.0, "isotope": "133Cs", "quadrupole_coupling_size_MHz": 0.022, "highest_NQR_line_MHz": 0.005}, "Cs2": {"Vzz_1e21_V_per_m2": -0.78, "asymmetry": 0.36, "isotope": "133Cs", "quadrupole_coupling_size_MHz": 0.064, "highest_NQR_line_MHz": 0.014}, "I1": {"Vzz_1e21_V_per_m2": -1.4, "asymmetry": 0.0, "isotope": "127I", "quadrupole_coupling_size_MHz": 23.4, "highest_NQR_line_MHz": 7.01}, "I2": {"Vzz_1e21_V_per_m2": 1.5, "asymmetry": 0.0, "isotope": "127I", "quadrupole_coupling_size_MHz": 24.9, "highest_NQR_line_MHz": 7.47}, "I3": {"Vzz_1e21_V_per_m2": 1.2, "asymmetry": 0.99, "isotope": "127I", "quadrupole_coupling_size_MHz": 19.9, "highest_NQR_line_MHz": 5.28}, "Br": {"Vzz_1e21_V_per_m2": 0.65, "asymmetry": 0.93, "Vzz_axis": "at 59° to its shortest bond (to Cs)", "isotope": "79Br", "quadrupole_coupling_size_MHz": 4.83, "highest_NQR_line_MHz": 2.74}}}, "structure": {"cell": {"a": 10.612, "c": 26.015}, "sites": [["Cs", "6c", 0, 0, 0.2558], ["Cs", "18h", 0.1626, 0.8374, 0.5874], ["I", "3a", 0, 0, 0], ["I", "3b", 0, 0, 0.5], ["I", "9d", 0.5, 0, 0.5], ["Br", "9e", 0.5, 0, 0]], "relaxed_in": "r²SCAN+rVV10", "starting_structure": "a calculated one from the Alexandria database"}, "ground_state": {"method": "r²SCAN+rVV10", "program": "dft", "energy_above_hull_meV_per_atom": 47, "magnetic_order": "none"}, "notes_on_the_results": {"notes": ["By Löwdin's projections, Br's p orbital along the axis of Vzz holds 1.82 electrons, and the two across it 1.83 each on average. These counts move charge from anions to cations, so they compare only between sites with like neighbours, and to about 0.03 electron. In our tests an imbalance of under 0.2 electron followed the gradient poorly.", "Where the asymmetry is near 1, Vzz's sign and axis say little."]}, "run_times": {"this_property": ["r²SCAN+rVV10 single point with electric field gradients (16 atoms, 4×4×4 k-mesh): 12 s on 16 vCPUs (Intel Xeon).", "r²SCAN+rVV10 single point (16 atoms, 4×4×4 k-mesh): 26 s on 16 vCPUs (Intel Xeon).", "Together these used 10 vCPU-minutes."]}}